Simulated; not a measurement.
{"material": "amorphous Al₀.₈Mg₀.₂O₁.₄ on GaN", "family": "amorphous insulators on GaN and silicon carbide", "design": {"channel": "GaN", "host": "Al", "guest": "Mg", "share": 0.2, "nitrogen": 0}, "what": "one periodic stack of amorphous Al₀.₈Mg₀.₂O₁.₄ and GaN(0001), with two interfaces", "formula": "Al44Ga120Mg11H18N120O86", "method": "Quenched from the melt with the learned potential PET-MAD, and partly relaxed in r²SCAN with the channel's inner planes held. The barriers use this stack's line-up, HSE06 edges for the channel, and dielectric-dependent PBE0 edges for the vibrating glass. The channel is two mirrored halves, whose backs are capped with hydrogen and face each other across a gap.", "check_against_measurements": {"summary": "Barriers for holes were compared with 18 photoemission values from three groups, mostly of simple oxides on GaN. A change of insulator within one group's values was 0.63 eV off, against 1.03 eV for predicting no change, but among the metal oxides alone it was hardly better than predicting no change. Barriers for electrons failed the same check (1.6 eV off, no better than no change), and oxynitrides, the interface's own dipole and the other properties are unchecked.", "properties": {"barrier for holes": {"bar": "missed, with an error in a change of 0.63 eV, where 0.5 was allowed and predicting no change gives 1.03", "least_change_taken_as_resolved": "0.65 eV"}}, "failed": {"barrier for electrons": "an error in a change of 1.63 eV, against a bar of 0.50 and 1.60 for predicting no change"}}, "known_limit": "Against 12 measured cases on GaN and SiC, ten of this method's conduction edges were within about 0.8 eV, as often high as low. MgO's was about 3 eV too low, and that of an oxide of Al and Ti 1.5 eV too high. So a change in the barrier for electrons between insulators was no better than predicting none.", "caveats": ["By our own rule, a cell is partly crystallised if its cations' strongest Bragg peak is over half a perfect crystal's. Glassy ones have 0.15 to 0.4 of it, and some lie between.", "The hybrid's gaps of these glasses can miss those of real films by about 2 eV either way. Silica's is 9.9 eV against a measured 8.9 (Afanas'ev and Stesmans, 2000), and MgO's barriers on GaN are 2.3 eV for holes and 0.1 for electrons, against a measured 1.2 and 2.8 (Supardan and colleagues, 2019)."], "against_photoemission": "This very pair wasn't compared. In the check's Al₂O₃ on GaN, the insulator's conduction edge over the channel's valence edge is 0.13 eV above the median of 3 series of measurements (whose values span 0.8 eV), and the barrier for holes is within 0.1 eV of the median of 2 series of measurements (whose values span 0.8 eV). This design may miss by another amount.", "quench_ps": 13.8, "partly_crystallised": false, "strongest_bragg_peak_of_the_cations": 0.239, "barriers_ev": {"electrons": 3.057, "holes": 0.771}, "r2scan_gap_at_one_k_point_ev": 1.263, "largest_force_left_ev_angstrom": 0.034, "structure_from_learned_potential": {"lattice_angstrom": [[9.567, 5.524, 0.0], [-9.567, 5.524, 0.0], [0.0, 0.0, 46.875]], "sites_fractional": [["Ga", 0.0026, 0.5048, 0.5946], ["Ga", 0.1643, 0.8376, 0.6011], ["Ga", 0.9996, 0.9995, 0.6003], ["Ga", 0.1722, 0.3418, 0.6005], ["Ga", 0.3424, 0.6716, 0.5982], ["Ga", 0.3391, 0.1656, 0.601], ["Ga", 0.4984, 0.4933, 0.6006], ["Ga", 0.6661, 0.8326, 0.5902], ["Ga", 0.5053, 0.0076, 0.5939], ["Ga", 0.6702, 0.3412, 0.5995], ["Ga", 0.8353, 0.6727, 0.5947], ["Ga", 0.8368, 0.1713, 0.5986], ["N", 0.1742, 0.674, 0.5861], ["N", 0.332, 0.9986, 0.5847], ["N", 0.1691, 0.1696, 0.5885], ["N", 0.337, 0.5025, 0.585], ["N", 0.503, 0.838, 0.5823], ["N", 0.5011, 0.3314, 0.5848], ["N", 0.6618, 0.6634, 0.5845], ["N", 0.834, 0.0027, 0.5851], ["N", 0.6754, 0.1774, 0.5846], ["N", 0.8346, 0.5045, 0.583], ["N", 0.0023, 0.8399, 0.5836], ["N", 0.0038, 0.3348, 0.5845], ["Ga", 0.1685, 0.6692, 0.5436], ["Ga", 0.3314, 0.9999, 0.5433], ["Ga", 0.168, 0.1676, 0.5447], ["Ga", 0.3338, 0.4997, 0.5436], ["Ga", 0.4984, 0.8332, 0.5411], ["Ga", 0.4999, 0.3326, 0.5436], ["Ga", 0.6651, 0.6635, 0.5421], ["Ga", 0.8358, 0.0024, 0.5424], ["Ga", 0.669, 0.1698, 0.5429], ["Ga", 0.8325, 0.4993, 0.5422], ["Ga", 0.0015, 0.835, 0.5427], ["Ga", 0.0013, 0.3333, 0.5429], ["N", 0.0, 0.5, 0.5295], ["N", 0.1667, 0.8333, 0.5295], ["N", 0.0, 0.0, 0.5295], ["N", 0.1667, 0.3333, 0.5295], ["N", 0.3333, 0.6667, 0.5295], ["N", 0.3333, 0.1667, 0.5295], ["N", 0.5, 0.5, 0.5295], ["N", 0.6667, 0.8333, 0.5295], ["N", 0.5, 0.0, 0.5295], ["N", 0.6667, 0.3333, 0.5295], ["N", 0.8333, 0.6667, 0.5295], ["N", 0.8333, 0.1667, 0.5295], ["Ga", 0.0, 0.5, 0.4877], ["Ga", 0.1667, 0.8333, 0.4877], ["Ga", 0.0, 0.0, 0.4877], ["Ga", 0.1667, 0.3333, 0.4877], ["Ga", 0.3333, 0.6667, 0.4877], ["Ga", 0.3333, 0.1667, 0.4877], ["Ga", 0.5, 0.5, 0.4877], ["Ga", 0.6667, 0.8333, 0.4877], ["Ga", 0.5, 0.0, 0.4877], ["Ga", 0.6667, 0.3333, 0.4877], ["Ga", 0.8333, 0.6667, 0.4877], ["Ga", 0.8333, 0.1667, 0.4877], ["N", 0.1667, 0.6667, 0.4741], ["N", 0.3333, 1.0, 0.4741], ["N", 0.1667, 0.1667, 0.4741], ["N", 0.3333, 0.5, 0.4741], ["N", 0.5, 0.8333, 0.4741], ["N", 0.5, 0.3333, 0.4741], ["N", 0.6667, 0.6667, 0.4741], ["N", 0.8333, 1.0, 0.4741], ["N", 0.6667, 0.1667, 0.4741], ["N", 0.8333, 0.5, 0.4741], ["N", 0.0, 0.8333, 0.4741], ["N", 1.0, 0.3333, 0.4741], ["Ga", 0.1667, 0.6667, 0.4323], ["Ga", 0.3333, 1.0, 0.4323], ["Ga", 0.1667, 0.1667, 0.4323], ["Ga", 0.3333, 0.5, 0.4323], ["Ga", 0.5, 0.8333, 0.4323], ["Ga", 0.5, 0.3333, 0.4323], ["Ga", 0.6667, 0.6667, 0.4323], ["Ga", 0.8333, 1.0, 0.4323], ["Ga", 0.6667, 0.1667, 0.4323], ["Ga", 0.8333, 0.5, 0.4323], ["Ga", 0.0, 0.8333, 0.4323], ["Ga", 1.0, 0.3333, 0.4323], ["N", 0.0, 0.5, 0.4187], ["N", 0.1667, 0.8333, 0.4187], ["N", 0.0, 0.0, 0.4187], ["N", 0.1667, 0.3333, 0.4187], ["N", 0.3333, 0.6667, 0.4187], ["N", 0.3333, 0.1667, 0.4187], ["N", 0.5, 0.5, 0.4187], ["N", 0.6667, 0.8333, 0.4187], ["N", 0.5, 0.0, 0.4187], ["N", 0.6667, 0.3333, 0.4187], ["N", 0.8333, 0.6667, 0.4187], ["N", 0.8333, 0.1667, 0.4187], ["Ga", 0.0, 0.5, 0.3769], ["Ga", 0.1667, 0.8333, 0.3769], ["Ga", 0.0, 0.0, 0.3769], ["Ga", 0.1667, 0.3333, 0.3769], ["Ga", 0.3333, 0.6667, 0.3769], ["Ga", 0.3333, 0.1667, 0.3769], ["Ga", 0.5, 0.5, 0.3769], ["Ga", 0.6667, 0.8333, 0.3769], ["Ga", 0.5, 0.0, 0.3769], ["Ga", 0.6667, 0.3333, 0.3769], ["Ga", 0.8333, 0.6667, 0.3769], ["Ga", 0.8333, 0.1667, 0.3769], ["N", 0.1667, 0.6667, 0.3633], ["N", 0.3333, 1.0, 0.3633], ["N", 0.1667, 0.1667, 0.3633], ["N", 0.3333, 0.5, 0.3633], ["N", 0.5, 0.8333, 0.3633], ["N", 0.5, 0.3333, 0.3633], ["N", 0.6667, 0.6667, 0.3633], ["N", 0.8333, 1.0, 0.3633], ["N", 0.6667, 0.1667, 0.3633], ["N", 0.8333, 0.5, 0.3633], ["N", 0.0, 0.8333, 0.3633], ["N", 1.0, 0.3333, 0.3633], ["H", 0.3333, 1.0, 0.3415], ["H", 0.1667, 0.1667, 0.3415], ["H", 0.3333, 0.5, 0.3415], ["H", 0.5, 0.8333, 0.3415], ["H", 0.6667, 0.6667, 0.3415], ["H", 0.6667, 0.1667, 0.3415], ["H", 0.8333, 0.5, 0.3415], ["H", 0.0, 0.8333, 0.3415], ["H", 1.0, 0.3333, 0.3415], ["Ga", 0.9951, 0.4885, 0.9972], ["Ga", 0.1697, 0.836, 0.9991], ["Ga", 0.9951, 0.9892, 0.9997], ["Ga", 0.1641, 0.328, 0.0014], ["Ga", 0.3337, 0.662, 0.0024], ["Ga", 0.3316, 0.1649, 0.9993], ["Ga", 0.4923, 0.4924, 0.9992], ["Ga", 0.6658, 0.8343, 0.0005], ["Ga", 0.4933, 0.9954, 0.0007], ["Ga", 0.6616, 0.3358, 0.0001], ["Ga", 0.8371, 0.6594, 0.9976], ["Ga", 0.8311, 0.165, 0.0074], ["N", 0.1623, 0.6615, 0.0112], ["N", 0.3322, 0.9998, 0.0146], ["N", 0.161, 0.1579, 0.0127], ["N", 0.3307, 0.4953, 0.0154], ["N", 0.4997, 0.8328, 0.0148], ["N", 0.496, 0.3307, 0.0146], ["N", 0.6675, 0.6637, 0.0103], ["N", 0.8337, 0.9986, 0.0144], ["N", 0.6624, 0.1654, 0.0121], ["N", 0.8335, 0.4955, 0.0135], ["N", 0.9979, 0.8258, 0.0137], ["N", 0.998, 0.3298, 0.0151], ["Ga", 0.1654, 0.666, 0.0544], ["Ga", 0.3326, 0.0001, 0.0556], ["Ga", 0.1664, 0.1652, 0.055], ["Ga", 0.3338, 0.4995, 0.0561], ["Ga", 0.5, 0.8334, 0.056], ["Ga", 0.499, 0.333, 0.0555], ["Ga", 0.6671, 0.6653, 0.0542], ["Ga", 0.834, 0.9984, 0.0565], ["Ga", 0.6642, 0.1669, 0.0559], ["Ga", 0.834, 0.5002, 0.0549], ["Ga", 0.9997, 0.8316, 0.0551], ["Ga", 0.0018, 0.3354, 0.0565], ["N", 0.0, 0.5, 0.0691], ["N", 0.1667, 0.8333, 0.0691], ["N", 0.0, 0.0, 0.0691], ["N", 0.1667, 0.3333, 0.0691], ["N", 0.3333, 0.6667, 0.0691], ["N", 0.3333, 0.1667, 0.0691], ["N", 0.5, 0.5, 0.0691], ["N", 0.6667, 0.8333, 0.0691], ["N", 0.5, 0.0, 0.0691], ["N", 0.6667, 0.3333, 0.0691], ["N", 0.8333, 0.6667, 0.0691], ["N", 0.8333, 0.1667, 0.0691], ["Ga", 0.0, 0.5, 0.1108], ["Ga", 0.1667, 0.8333, 0.1108], ["Ga", 0.0, 0.0, 0.1108], ["Ga", 0.1667, 0.3333, 0.1108], ["Ga", 0.3333, 0.6667, 0.1108], ["Ga", 0.3333, 0.1667, 0.1108], ["Ga", 0.5, 0.5, 0.1108], ["Ga", 0.6667, 0.8333, 0.1108], ["Ga", 0.5, 0.0, 0.1108], ["Ga", 0.6667, 0.3333, 0.1108], ["Ga", 0.8333, 0.6667, 0.1108], ["Ga", 0.8333, 0.1667, 0.1108], ["N", 0.1667, 0.6667, 0.1245], ["N", 0.3333, 1.0, 0.1245], ["N", 0.1667, 0.1667, 0.1245], ["N", 0.3333, 0.5, 0.1245], ["N", 0.5, 0.8333, 0.1245], ["N", 0.5, 0.3333, 0.1245], ["N", 0.6667, 0.6667, 0.1245], ["N", 0.8333, 1.0, 0.1245], ["N", 0.6667, 0.1667, 0.1245], ["N", 0.8333, 0.5, 0.1245], ["N", 0.0, 0.8333, 0.1245], ["N", 1.0, 0.3333, 0.1245], ["Ga", 0.1667, 0.6667, 0.1662], ["Ga", 0.3333, 1.0, 0.1662], ["Ga", 0.1667, 0.1667, 0.1662], ["Ga", 0.3333, 0.5, 0.1662], ["Ga", 0.5, 0.8333, 0.1662], ["Ga", 0.5, 0.3333, 0.1662], ["Ga", 0.6667, 0.6667, 0.1662], ["Ga", 0.8333, 1.0, 0.1662], ["Ga", 0.6667, 0.1667, 0.1662], ["Ga", 0.8333, 0.5, 0.1662], ["Ga", 0.0, 0.8333, 0.1662], ["Ga", 1.0, 0.3333, 0.1662], ["N", 0.0, 0.5, 0.1799], ["N", 0.1667, 0.8333, 0.1799], ["N", 0.0, 0.0, 0.1799], ["N", 0.1667, 0.3333, 0.1799], ["N", 0.3333, 0.6667, 0.1799], ["N", 0.3333, 0.1667, 0.1799], ["N", 0.5, 0.5, 0.1799], ["N", 0.6667, 0.8333, 0.1799], ["N", 0.5, 0.0, 0.1799], ["N", 0.6667, 0.3333, 0.1799], ["N", 0.8333, 0.6667, 0.1799], ["N", 0.8333, 0.1667, 0.1799], ["Ga", 0.0, 0.5, 0.2216], ["Ga", 0.1667, 0.8333, 0.2216], ["Ga", 0.0, 0.0, 0.2216], ["Ga", 0.1667, 0.3333, 0.2216], ["Ga", 0.3333, 0.6667, 0.2216], ["Ga", 0.3333, 0.1667, 0.2216], ["Ga", 0.5, 0.5, 0.2216], ["Ga", 0.6667, 0.8333, 0.2216], ["Ga", 0.5, 0.0, 0.2216], ["Ga", 0.6667, 0.3333, 0.2216], ["Ga", 0.8333, 0.6667, 0.2216], ["Ga", 0.8333, 0.1667, 0.2216], ["N", 0.1667, 0.6667, 0.2353], ["N", 0.3333, 1.0, 0.2353], ["N", 0.1667, 0.1667, 0.2353], ["N", 0.3333, 0.5, 0.2353], ["N", 0.5, 0.8333, 0.2353], ["N", 0.5, 0.3333, 0.2353], ["N", 0.6667, 0.6667, 0.2353], ["N", 0.8333, 1.0, 0.2353], ["N", 0.6667, 0.1667, 0.2353], ["N", 0.8333, 0.5, 0.2353], ["N", 0.0, 0.8333, 0.2353], ["N", 1.0, 0.3333, 0.2353], ["H", 0.3333, 1.0, 0.257], ["H", 0.1667, 0.1667, 0.257], ["H", 0.3333, 0.5, 0.257], ["H", 0.5, 0.8333, 0.257], ["H", 0.6667, 0.6667, 0.257], ["H", 0.6667, 0.1667, 0.257], ["H", 0.8333, 0.5, 0.257], ["H", 0.0, 0.8333, 0.257], ["H", 1.0, 0.3333, 0.257], ["O", 0.4302, 0.3138, 0.8304], ["Al", 0.824, 0.4648, 0.9437], ["O", 0.4587, 0.8744, 0.8653], ["O", 0.4579, 0.7862, 0.9138], ["Al", 0.4974, 0.8338, 0.9487], ["O", 0.6692, 0.895, 0.9629], ["Al", 0.3333, 0.7987, 0.8927], ["O", 0.9295, 0.8583, 0.6894], ["O", 0.019, 0.0111, 0.8734], ["Al", 0.4392, 0.0522, 0.6567], ["O", 0.2931, 0.921, 0.9089], ["Al", 0.7461, 0.7638, 0.753], ["O", 0.539, 0.1743, 0.6819], ["O", 0.6011, 0.2391, 0.7456], ["O", 0.8342, 0.5145, 0.7257], ["O", 0.4761, 0.4577, 0.6384], ["Al", 0.9416, 0.4831, 0.8038], ["O", 0.5713, 0.0205, 0.7785], ["O", 0.5626, 0.4799, 0.9137], ["Al", 0.3124, 0.3782, 0.8339], ["O", 0.776, 0.9938, 0.8657], ["Al", 0.7518, 0.909, 0.8314], ["Mg", 0.0314, 0.5758, 0.7084], ["O", 0.8008, 0.9175, 0.7325], ["O", 0.0354, 0.6972, 0.8064], ["Al", 0.6174, 0.8903, 0.8881], ["Al", 0.0041, 0.36, 0.65], ["Al", 0.4331, 0.6148, 0.7776], ["O", 0.538, 0.009, 0.6321], ["Al", 0.9354, 0.1108, 0.8852], ["O", 0.4983, 0.1907, 0.9214], ["O", 0.9288, 0.6332, 0.6773], ["Al", 0.9206, 0.8137, 0.8701], ["Al", 0.6499, 0.6417, 0.8963], ["O", 0.2934, 0.0961, 0.8667], ["Al", 0.5052, 0.3442, 0.9397], ["O", 0.6498, 0.0532, 0.9061], ["Al", 0.8629, 0.0338, 0.6595], ["O", 0.2776, 0.7554, 0.8229], ["O", 0.6942, 0.6622, 0.7181], ["O", 0.8885, 0.6469, 0.9579], ["Al", 0.519, 0.4984, 0.7247], ["O", 0.3637, 0.7261, 0.7726], ["O", 0.0975, 0.2374, 0.7747], ["O", 0.6195, 0.2647, 0.8666], ["O", 0.8856, 0.2557, 0.7437], ["Al", 0.1752, 0.9124, 0.7384], ["O", 0.9521, 0.9647, 0.6391], ["O", 0.8436, 0.675, 0.6334], ["Al", 0.2047, 0.7233, 0.7862], ["Al", 0.3127, 0.4916, 0.9479], ["Al", 0.9693, 0.2756, 0.7114], ["O", 0.3428, 0.001, 0.72], ["Mg", 0.1428, 0.066, 0.8391], ["Mg", 0.0226, 0.3181, 0.9314], ["O", 0.6903, 0.3803, 0.6384], ["Mg", 0.4205, 0.0688, 0.7799], ["Al", 0.8735, 0.6796, 0.7101], ["Al", 0.1099, 0.6861, 0.8442], ["O", 0.6598, 0.3827, 0.9621], ["Al", 0.4572, 0.9104, 0.8283], ["O", 0.6015, 0.7546, 0.7691], ["Al", 0.17, 0.47, 0.882], ["O", 0.1706, 0.3923, 0.6391], ["O", 0.5194, 0.8667, 0.724], ["O", 0.242, 0.6747, 0.7123], ["O", 0.1762, 0.8851, 0.9611], ["Al", 0.8181, 0.9425, 0.9391], ["O", 0.4302, 0.5789, 0.6951], ["O", 0.1871, 0.6468, 0.877], ["O", 0.1417, 0.238, 0.8304], ["O", 0.9215, 0.1068, 0.924], ["O", 0.9445, 0.4246, 0.96], ["O", 0.5949, 0.4817, 0.7585], ["Al", 0.9604, 0.8122, 0.8029], ["O", 0.7925, 0.3814, 0.9104], ["O", 0.4396, 0.4481, 0.9613], ["O", 0.8552, 0.8167, 0.833], ["O", 0.9726, 0.4852, 0.6335], ["O", 0.4566, 0.9613, 0.9616], ["O", 0.1373, 0.8558, 0.6387], ["O", 0.4772, 0.3454, 0.7053], ["Al", 0.1743, 0.9524, 0.8874], ["O", 0.0914, 0.9928, 0.8001], ["Al", 0.5158, 0.8625, 0.6517], ["O", 0.8827, 0.1812, 0.6385], ["O", 0.7291, 0.8161, 0.9136], ["Al", 0.3677, 0.034, 0.9407], ["O", 0.021, 0.2987, 0.8846], ["O", 0.42, 0.7003, 0.6349], ["O", 0.9524, 0.1215, 0.6931], ["O", 0.0501, 0.7606, 0.7234], ["O", 0.9344, 0.918, 0.9625], ["O", 0.8698, 0.7535, 0.7715], ["O", 0.1042, 0.0295, 0.7381], ["Al", 0.9985, 0.1964, 0.808], ["Mg", 0.3649, 0.5233, 0.6558], ["Al", 0.5337, 0.8696, 0.7616], ["O", 0.1588, 0.3537, 0.9639], ["O", 0.3596, 0.1724, 0.9608], ["Al", 0.0455, 0.3642, 0.764], ["O", 0.2213, 0.4817, 0.9175], ["O", 0.0909, 0.5398, 0.7766], ["O", 0.2992, 0.4878, 0.8584], ["O", 0.1315, 0.4022, 0.7277], ["Al", 0.8484, 0.5272, 0.6479], ["O", 0.3896, 0.5169, 0.7462], ["O", 0.956, 0.5112, 0.8425], ["Al", 0.489, 0.193, 0.7161], ["O", 0.3415, 0.1919, 0.7726], ["O", 0.9433, 0.3158, 0.7994], ["O", 0.4495, 0.0643, 0.8228], ["Mg", 0.6385, 0.805, 0.704], ["Mg", 0.7438, 0.2017, 0.7742], ["Mg", 0.7936, 0.4605, 0.8708], ["O", 0.4022, 0.5081, 0.8065], ["Al", 0.4571, 0.1874, 0.8487], ["Al", 0.9777, 0.817, 0.655], ["Al", 0.1617, 0.1198, 0.7723], ["Al", 0.0094, 0.8217, 0.9454], ["Mg", 0.469, 0.3719, 0.7893], ["O", 0.9736, 0.3873, 0.6849], ["O", 0.7785, 0.4039, 0.786], ["O", 0.682, 0.9032, 0.6655], ["Mg", 0.4411, 0.6705, 0.8443], ["O", 0.2446, 0.8841, 0.7696], ["O", 0.0876, 0.8247, 0.8587], ["O", 0.5699, 0.8387, 0.8213], ["O", 0.7954, 0.6403, 0.8797], ["O", 0.3973, 0.8871, 0.673], ["Mg", 0.5146, 0.3291, 0.6615], ["O", 0.3802, 0.1523, 0.6384], ["O", 0.0228, 0.8528, 0.9096], ["O", 0.584, 0.7165, 0.8717], ["Al", 0.6418, 0.2056, 0.901], ["Al", 0.7163, 0.4232, 0.7528], ["Al", 0.9595, 0.9889, 0.7152], ["O", 0.3798, 0.6643, 0.9642], ["Al", 0.2956, 0.5526, 0.72], ["Al", 0.3679, 0.8552, 0.7094], ["O", 0.848, 0.0404, 0.8074]]}, "structure_after_r2scan": {"lattice_angstrom": [[9.567, 5.524, 0.0], [-9.567, 5.524, 0.0], [0.0, 0.0, 46.875]], "sites_fractional": [["Ga", 0.0021, 0.5047, 0.5952], ["Ga", 0.1639, 0.8386, 0.6016], ["Ga", 0.9994, 0.9997, 0.6006], ["Ga", 0.1716, 0.3425, 0.6008], ["Ga", 0.3426, 0.6723, 0.5988], ["Ga", 0.3395, 0.1659, 0.6015], ["Ga", 0.4977, 0.4934, 0.6009], ["Ga", 0.6661, 0.833, 0.5912], ["Ga", 0.5051, 0.0077, 0.5946], ["Ga", 0.6701, 0.3421, 0.5998], ["Ga", 0.836, 0.6732, 0.5949], ["Ga", 0.8369, 0.1711, 0.5991], ["N", 0.1737, 0.6741, 0.5865], ["N", 0.3323, 0.999, 0.5848], ["N", 0.1694, 0.1702, 0.5886], ["N", 0.3366, 0.5033, 0.5851], ["N", 0.5032, 0.8386, 0.5826], ["N", 0.5011, 0.3319, 0.5849], ["N", 0.662, 0.664, 0.5847], ["N", 0.8341, 0.0031, 0.5851], ["N", 0.6753, 0.1776, 0.585], ["N", 0.835, 0.5049, 0.5831], ["N", 0.0026, 0.8408, 0.5836], ["N", 0.0033, 0.3351, 0.5845], ["Ga", 0.1685, 0.6693, 0.544], ["Ga", 0.3315, 0.9998, 0.5436], ["Ga", 0.168, 0.1677, 0.5451], ["Ga", 0.3337, 0.4998, 0.5438], ["Ga", 0.4987, 0.8334, 0.5415], ["Ga", 0.4999, 0.3326, 0.5439], ["Ga", 0.665, 0.6637, 0.5425], ["Ga", 0.8356, 0.0023, 0.5428], ["Ga", 0.6691, 0.1699, 0.5433], ["Ga", 0.8326, 0.4994, 0.5424], ["Ga", 0.0016, 0.8352, 0.543], ["Ga", 0.0012, 0.3333, 0.5432], ["N", 0.0, 0.5, 0.5295], ["N", 0.1667, 0.8333, 0.5295], ["N", 0.0, 0.0, 0.5295], ["N", 0.1667, 0.3333, 0.5295], ["N", 0.3333, 0.6667, 0.5295], ["N", 0.3333, 0.1667, 0.5295], ["N", 0.5, 0.5, 0.5295], ["N", 0.6667, 0.8333, 0.5295], ["N", 0.5, 0.0, 0.5295], ["N", 0.6667, 0.3333, 0.5295], ["N", 0.8333, 0.6667, 0.5295], ["N", 0.8333, 0.1667, 0.5295], ["Ga", 0.0, 0.5, 0.4877], ["Ga", 0.1667, 0.8333, 0.4877], ["Ga", 0.0, 0.0, 0.4877], ["Ga", 0.1667, 0.3333, 0.4877], ["Ga", 0.3333, 0.6667, 0.4877], ["Ga", 0.3333, 0.1667, 0.4877], ["Ga", 0.5, 0.5, 0.4877], ["Ga", 0.6667, 0.8333, 0.4877], ["Ga", 0.5, 0.0, 0.4877], ["Ga", 0.6667, 0.3333, 0.4877], ["Ga", 0.8333, 0.6667, 0.4877], ["Ga", 0.8333, 0.1667, 0.4877], ["N", 0.1667, 0.6667, 0.4741], ["N", 0.3333, 1.0, 0.4741], ["N", 0.1667, 0.1667, 0.4741], ["N", 0.3333, 0.5, 0.4741], ["N", 0.5, 0.8333, 0.4741], ["N", 0.5, 0.3333, 0.4741], ["N", 0.6667, 0.6667, 0.4741], ["N", 0.8333, 1.0, 0.4741], ["N", 0.6667, 0.1667, 0.4741], ["N", 0.8333, 0.5, 0.4741], ["N", 0.0, 0.8333, 0.4741], ["N", 1.0, 0.3333, 0.4741], ["Ga", 0.1667, 0.6667, 0.4323], ["Ga", 0.3333, 1.0, 0.4323], ["Ga", 0.1667, 0.1667, 0.4323], ["Ga", 0.3333, 0.5, 0.4323], ["Ga", 0.5, 0.8333, 0.4323], ["Ga", 0.5, 0.3333, 0.4323], ["Ga", 0.6667, 0.6667, 0.4323], ["Ga", 0.8333, 1.0, 0.4323], ["Ga", 0.6667, 0.1667, 0.4323], ["Ga", 0.8333, 0.5, 0.4323], ["Ga", 0.0, 0.8333, 0.4323], ["Ga", 1.0, 0.3333, 0.4323], ["N", 0.0, 0.5, 0.4187], ["N", 0.1667, 0.8333, 0.4187], ["N", 0.0, 0.0, 0.4187], ["N", 0.1667, 0.3333, 0.4187], ["N", 0.3333, 0.6667, 0.4187], ["N", 0.3333, 0.1667, 0.4187], ["N", 0.5, 0.5, 0.4187], ["N", 0.6667, 0.8333, 0.4187], ["N", 0.5, 0.0, 0.4187], ["N", 0.6667, 0.3333, 0.4187], ["N", 0.8333, 0.6667, 0.4187], ["N", 0.8333, 0.1667, 0.4187], ["Ga", 0.0, 0.5, 0.3769], ["Ga", 0.1667, 0.8333, 0.3769], ["Ga", 0.0, 0.0, 0.3769], ["Ga", 0.1667, 0.3333, 0.3769], ["Ga", 0.3333, 0.6667, 0.3769], ["Ga", 0.3333, 0.1667, 0.3769], ["Ga", 0.5, 0.5, 0.3769], ["Ga", 0.6667, 0.8333, 0.3769], ["Ga", 0.5, 0.0, 0.3769], ["Ga", 0.6667, 0.3333, 0.3769], ["Ga", 0.8333, 0.6667, 0.3769], ["Ga", 0.8333, 0.1667, 0.3769], ["N", 0.1667, 0.6667, 0.3633], ["N", 0.3333, 1.0, 0.3633], ["N", 0.1667, 0.1667, 0.3633], ["N", 0.3333, 0.5, 0.3633], ["N", 0.5, 0.8333, 0.3633], ["N", 0.5, 0.3333, 0.3633], ["N", 0.6667, 0.6667, 0.3633], ["N", 0.8333, 1.0, 0.3633], ["N", 0.6667, 0.1667, 0.3633], ["N", 0.8333, 0.5, 0.3633], ["N", 0.0, 0.8333, 0.3633], ["N", 1.0, 0.3333, 0.3633], ["H", 0.3333, 1.0, 0.3415], ["H", 0.1667, 0.1667, 0.3415], ["H", 0.3333, 0.5, 0.3415], ["H", 0.5, 0.8333, 0.3415], ["H", 0.6667, 0.6667, 0.3415], ["H", 0.6667, 0.1667, 0.3415], ["H", 0.8333, 0.5, 0.3415], ["H", 0.0, 0.8333, 0.3415], ["H", 1.0, 0.3333, 0.3415], ["Ga", 0.9948, 0.4886, 0.9975], ["Ga", 0.1691, 0.8358, 0.9992], ["Ga", 0.9949, 0.9889, 0.9997], ["Ga", 0.1644, 0.3288, 0.0013], ["Ga", 0.3343, 0.6624, 0.0021], ["Ga", 0.3313, 0.1646, 0.9991], ["Ga", 0.492, 0.4921, 0.9989], ["Ga", 0.6656, 0.8346, 0.0005], ["Ga", 0.4927, 0.9948, 0.0007], ["Ga", 0.6616, 0.3361, 0.0002], ["Ga", 0.8368, 0.6594, 0.9975], ["Ga", 0.8314, 0.1655, 0.0064], ["N", 0.1629, 0.6619, 0.0114], ["N", 0.3319, 0.9996, 0.0147], ["N", 0.1609, 0.1582, 0.0127], ["N", 0.3313, 0.4957, 0.0155], ["N", 0.4997, 0.833, 0.015], ["N", 0.4956, 0.3305, 0.0146], ["N", 0.6671, 0.6638, 0.0104], ["N", 0.8338, 0.9991, 0.0144], ["N", 0.6623, 0.1653, 0.0122], ["N", 0.8332, 0.496, 0.0138], ["N", 0.9975, 0.8257, 0.0139], ["N", 0.9979, 0.3297, 0.0152], ["Ga", 0.1654, 0.6661, 0.0542], ["Ga", 0.3325, 0.0001, 0.0555], ["Ga", 0.1663, 0.1652, 0.0547], ["Ga", 0.3338, 0.4996, 0.056], ["Ga", 0.4999, 0.8334, 0.0559], ["Ga", 0.4988, 0.333, 0.0554], ["Ga", 0.667, 0.6652, 0.0539], ["Ga", 0.8341, 0.9988, 0.0562], ["Ga", 0.6643, 0.1669, 0.0556], ["Ga", 0.834, 0.5003, 0.0549], ["Ga", 0.9996, 0.8316, 0.055], ["Ga", 0.0015, 0.335, 0.0563], ["N", 0.0, 0.5, 0.0691], ["N", 0.1667, 0.8333, 0.0691], ["N", 0.0, 0.0, 0.0691], ["N", 0.1667, 0.3333, 0.0691], ["N", 0.3333, 0.6667, 0.0691], ["N", 0.3333, 0.1667, 0.0691], ["N", 0.5, 0.5, 0.0691], ["N", 0.6667, 0.8333, 0.0691], ["N", 0.5, 0.0, 0.0691], ["N", 0.6667, 0.3333, 0.0691], ["N", 0.8333, 0.6667, 0.0691], ["N", 0.8333, 0.1667, 0.0691], ["Ga", 0.0, 0.5, 0.1108], ["Ga", 0.1667, 0.8333, 0.1108], ["Ga", 0.0, 0.0, 0.1108], ["Ga", 0.1667, 0.3333, 0.1108], ["Ga", 0.3333, 0.6667, 0.1108], ["Ga", 0.3333, 0.1667, 0.1108], ["Ga", 0.5, 0.5, 0.1108], ["Ga", 0.6667, 0.8333, 0.1108], ["Ga", 0.5, 0.0, 0.1108], ["Ga", 0.6667, 0.3333, 0.1108], ["Ga", 0.8333, 0.6667, 0.1108], ["Ga", 0.8333, 0.1667, 0.1108], ["N", 0.1667, 0.6667, 0.1245], ["N", 0.3333, 1.0, 0.1245], ["N", 0.1667, 0.1667, 0.1245], ["N", 0.3333, 0.5, 0.1245], ["N", 0.5, 0.8333, 0.1245], ["N", 0.5, 0.3333, 0.1245], ["N", 0.6667, 0.6667, 0.1245], ["N", 0.8333, 1.0, 0.1245], ["N", 0.6667, 0.1667, 0.1245], ["N", 0.8333, 0.5, 0.1245], ["N", 0.0, 0.8333, 0.1245], ["N", 1.0, 0.3333, 0.1245], ["Ga", 0.1667, 0.6667, 0.1662], ["Ga", 0.3333, 1.0, 0.1662], ["Ga", 0.1667, 0.1667, 0.1662], ["Ga", 0.3333, 0.5, 0.1662], ["Ga", 0.5, 0.8333, 0.1662], ["Ga", 0.5, 0.3333, 0.1662], ["Ga", 0.6667, 0.6667, 0.1662], ["Ga", 0.8333, 1.0, 0.1662], ["Ga", 0.6667, 0.1667, 0.1662], ["Ga", 0.8333, 0.5, 0.1662], ["Ga", 0.0, 0.8333, 0.1662], ["Ga", 1.0, 0.3333, 0.1662], ["N", 0.0, 0.5, 0.1799], ["N", 0.1667, 0.8333, 0.1799], ["N", 0.0, 0.0, 0.1799], ["N", 0.1667, 0.3333, 0.1799], ["N", 0.3333, 0.6667, 0.1799], ["N", 0.3333, 0.1667, 0.1799], ["N", 0.5, 0.5, 0.1799], ["N", 0.6667, 0.8333, 0.1799], ["N", 0.5, 0.0, 0.1799], ["N", 0.6667, 0.3333, 0.1799], ["N", 0.8333, 0.6667, 0.1799], ["N", 0.8333, 0.1667, 0.1799], ["Ga", 0.0, 0.5, 0.2216], ["Ga", 0.1667, 0.8333, 0.2216], ["Ga", 0.0, 0.0, 0.2216], ["Ga", 0.1667, 0.3333, 0.2216], ["Ga", 0.3333, 0.6667, 0.2216], ["Ga", 0.3333, 0.1667, 0.2216], ["Ga", 0.5, 0.5, 0.2216], ["Ga", 0.6667, 0.8333, 0.2216], ["Ga", 0.5, 0.0, 0.2216], ["Ga", 0.6667, 0.3333, 0.2216], ["Ga", 0.8333, 0.6667, 0.2216], ["Ga", 0.8333, 0.1667, 0.2216], ["N", 0.1667, 0.6667, 0.2353], ["N", 0.3333, 1.0, 0.2353], ["N", 0.1667, 0.1667, 0.2353], ["N", 0.3333, 0.5, 0.2353], ["N", 0.5, 0.8333, 0.2353], ["N", 0.5, 0.3333, 0.2353], ["N", 0.6667, 0.6667, 0.2353], ["N", 0.8333, 1.0, 0.2353], ["N", 0.6667, 0.1667, 0.2353], ["N", 0.8333, 0.5, 0.2353], ["N", 0.0, 0.8333, 0.2353], ["N", 1.0, 0.3333, 0.2353], ["H", 0.3333, 1.0, 0.257], ["H", 0.1667, 0.1667, 0.257], ["H", 0.3333, 0.5, 0.257], ["H", 0.5, 0.8333, 0.257], ["H", 0.6667, 0.6667, 0.257], ["H", 0.6667, 0.1667, 0.257], ["H", 0.8333, 0.5, 0.257], ["H", 0.0, 0.8333, 0.257], ["H", 1.0, 0.3333, 0.257], ["O", 0.4303, 0.3112, 0.8318], ["Al", 0.8226, 0.4628, 0.944], ["O", 0.4579, 0.8765, 0.867], ["O", 0.4541, 0.7784, 0.9141], ["Al", 0.5002, 0.8374, 0.9481], ["O", 0.6703, 0.8989, 0.9634], ["Al", 0.3297, 0.7933, 0.8934], ["O", 0.9271, 0.8617, 0.6895], ["O", 0.0163, 0.008, 0.8738], ["Al", 0.4397, 0.0528, 0.6577], ["O", 0.2906, 0.9165, 0.9097], ["Al", 0.7463, 0.7663, 0.7541], ["O", 0.5394, 0.1768, 0.6824], ["O", 0.6059, 0.2453, 0.7452], ["O", 0.8356, 0.5199, 0.7267], ["O", 0.471, 0.4554, 0.6384], ["Al", 0.9389, 0.482, 0.8044], ["O", 0.5675, 0.0226, 0.7785], ["O", 0.5619, 0.4756, 0.9136], ["Al", 0.3114, 0.3745, 0.8345], ["O", 0.7731, 0.9922, 0.867], ["Al", 0.7521, 0.909, 0.8325], ["Mg", 0.0307, 0.5785, 0.7104], ["O", 0.8044, 0.9203, 0.7335], ["O", 0.0333, 0.6952, 0.8072], ["Al", 0.6121, 0.8867, 0.8885], ["Al", 0.0011, 0.3584, 0.6508], ["Al", 0.4327, 0.6135, 0.7783], ["O", 0.5355, 0.0068, 0.6326], ["Al", 0.9352, 0.1086, 0.8856], ["O", 0.4989, 0.1876, 0.9222], ["O", 0.9244, 0.6346, 0.6778], ["Al", 0.9197, 0.8104, 0.8703], ["Al", 0.6518, 0.6394, 0.8971], ["O", 0.292, 0.0962, 0.8683], ["Al", 0.5044, 0.3416, 0.9396], ["O", 0.6452, 0.0447, 0.9089], ["Al", 0.8634, 0.0331, 0.6603], ["O", 0.2738, 0.7529, 0.824], ["O", 0.6928, 0.6644, 0.7189], ["O", 0.8868, 0.6451, 0.9582], ["Al", 0.5157, 0.4994, 0.7252], ["O", 0.3629, 0.725, 0.7743], ["O", 0.0967, 0.2376, 0.7753], ["O", 0.6187, 0.2564, 0.8678], ["O", 0.8838, 0.2556, 0.7441], ["Al", 0.1757, 0.9145, 0.7389], ["O", 0.9496, 0.9633, 0.639], ["O", 0.8441, 0.6749, 0.6334], ["Al", 0.202, 0.721, 0.7872], ["Al", 0.315, 0.4938, 0.9477], ["Al", 0.9679, 0.2764, 0.7119], ["O", 0.3434, 0.0033, 0.7204], ["Mg", 0.1422, 0.0652, 0.8399], ["Mg", 0.0253, 0.317, 0.931], ["O", 0.6878, 0.3823, 0.6385], ["Mg", 0.4111, 0.0611, 0.7825], ["Al", 0.8722, 0.6826, 0.7109], ["Al", 0.1068, 0.683, 0.8449], ["O", 0.6586, 0.3817, 0.9625], ["Al", 0.4517, 0.9039, 0.8302], ["O", 0.6007, 0.7553, 0.77], ["Al", 0.1698, 0.4681, 0.882], ["O", 0.1677, 0.3927, 0.6392], ["O", 0.5189, 0.8663, 0.7252], ["O", 0.2416, 0.6761, 0.7134], ["O", 0.1737, 0.8835, 0.9614], ["Al", 0.8171, 0.9412, 0.9393], ["O", 0.4252, 0.5747, 0.6957], ["O", 0.1832, 0.6428, 0.8778], ["O", 0.1404, 0.2369, 0.8307], ["O", 0.922, 0.1049, 0.9243], ["O", 0.942, 0.4227, 0.9609], ["O", 0.5919, 0.482, 0.7589], ["Al", 0.9599, 0.8114, 0.8035], ["O", 0.7918, 0.3755, 0.9114], ["O", 0.4398, 0.4474, 0.9613], ["O", 0.8533, 0.8139, 0.8337], ["O", 0.9689, 0.4828, 0.6339], ["O", 0.4539, 0.9594, 0.9619], ["O", 0.1355, 0.8559, 0.639], ["O", 0.4744, 0.3459, 0.7057], ["Al", 0.1732, 0.9497, 0.8881], ["O", 0.0923, 0.9916, 0.8007], ["Al", 0.5147, 0.8618, 0.6528], ["O", 0.8817, 0.1798, 0.6388], ["O", 0.7289, 0.8073, 0.9156], ["Al", 0.3655, 0.0317, 0.9408], ["O", 0.021, 0.2964, 0.8849], ["O", 0.4193, 0.7006, 0.6353], ["O", 0.9534, 0.1231, 0.6934], ["O", 0.0508, 0.7663, 0.7229], ["O", 0.9337, 0.9171, 0.9629], ["O", 0.8691, 0.753, 0.7721], ["O", 0.1064, 0.0326, 0.7387], ["Al", 0.9962, 0.196, 0.8084], ["Mg", 0.3618, 0.522, 0.6566], ["Al", 0.5311, 0.8693, 0.7632], ["O", 0.1604, 0.3575, 0.964], ["O", 0.3565, 0.1702, 0.9608], ["Al", 0.0423, 0.3628, 0.7647], ["O", 0.2229, 0.4801, 0.9174], ["O", 0.0882, 0.5386, 0.777], ["O", 0.2996, 0.4856, 0.8587], ["O", 0.1289, 0.4027, 0.7281], ["Al", 0.8465, 0.5268, 0.6486], ["O", 0.3866, 0.5168, 0.747], ["O", 0.9537, 0.508, 0.8431], ["Al", 0.4896, 0.1955, 0.7167], ["O", 0.3418, 0.191, 0.774], ["O", 0.9399, 0.3143, 0.7998], ["O", 0.4438, 0.0576, 0.8246], ["Mg", 0.6442, 0.8131, 0.7054], ["Mg", 0.7367, 0.2042, 0.7733], ["Mg", 0.7925, 0.4546, 0.8715], ["O", 0.4067, 0.5092, 0.8077], ["Al", 0.4553, 0.1829, 0.8502], ["Al", 0.9756, 0.8153, 0.6559], ["Al", 0.1619, 0.1208, 0.7733], ["Al", 0.0072, 0.82, 0.9455], ["Mg", 0.4744, 0.3707, 0.7907], ["O", 0.9701, 0.3872, 0.6854], ["O", 0.7756, 0.4067, 0.7867], ["O", 0.682, 0.9044, 0.6661], ["Mg", 0.4503, 0.6607, 0.8434], ["O", 0.2415, 0.88, 0.7698], ["O", 0.0875, 0.8234, 0.8593], ["O", 0.5695, 0.839, 0.8226], ["O", 0.7963, 0.6366, 0.8803], ["O", 0.3987, 0.8884, 0.6741], ["Mg", 0.5118, 0.3293, 0.6623], ["O", 0.3802, 0.151, 0.6387], ["O", 0.0215, 0.8501, 0.9098], ["O", 0.5864, 0.7156, 0.8726], ["Al", 0.6415, 0.1993, 0.9022], ["Al", 0.7161, 0.4278, 0.7534], ["Al", 0.962, 0.9918, 0.716], ["O", 0.3832, 0.6664, 0.9643], ["Al", 0.2932, 0.5521, 0.7208], ["Al", 0.3682, 0.8563, 0.7107], ["O", 0.8499, 0.0377, 0.8085]]}, "definitions": "The barrier for holes is the channel's valence edge less the insulator's, and that for electrons is the insulator's conduction edge less the channel's. By our own rule, the glass's valence edge passes over one filled level for every 20 anions, which in oxides usually puts it 0.2 to 0.7 eV under the highest, and with nitrogen can put it further. Its conduction edge passes over up to as many empty levels that are spread over fewer than ten atoms.", "run_times": ["r²SCAN and HSE06 on the channel's crystal (4 atoms): 11 s on 16 vCPUs (Intel Xeon).", "melt, quench and vibrations of the glass with PET-MAD, 6 runs (120 atoms): 1,024 to 1,135 s each on 4 vCPUs (Intel Xeon).", "r²SCAN relaxation of the glass in the DFT code, 6 runs (120 atoms): 125 to 513 s each on 16 vCPUs (AMD EPYC, Intel Xeon).", "levels of the glass in the DFT code, once with HSE06 and twice with dielectric-dependent PBE0, 6 runs (120 atoms): 179 to 343 s each on 16 vCPUs (AMD EPYC, Intel Xeon).", "melt and quench of the insulator on the channel with PET-MAD, 10 runs (309 atoms): 1,320 to 1,928 s each on 16 vCPUs (AMD EPYC).", "r²SCAN relaxation of the stack in the DFT code, 10 runs (399 atoms): 326 to 770 s each on 16 vCPUs (AMD EPYC, Intel Xeon)."]}